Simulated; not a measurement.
{"material": "amorphous SiO₂/largely crystalline HfO₂ with an oxide layer of 50% Al and 50% Ga", "family": "dipole layers between amorphous silica and largely crystalline hafnia", "design": {"dopant": "Ga", "codopant": "Al", "share": 50}, "added_cations_1e14_per_cm2": {"Al": 3.63, "Ga": 3.63}, "method": "Learned potentials made this structure. NEP89 quenched the two films, and PET-MAD relaxed them, and then, with every mass set to 25 u, melted the middle of the stack at 5000 K, held it at 3200 K for 4.5 ps, cooled it to 1400 K in 9 ps and then to 100 K, and relaxed it. r²SCAN at 500 eV (PAW, Γ point, dipole correction) then relaxed it for up to 12 steps, towards 0.12 eV/Å. Atoms tagged 0 stayed where the potentials put them, and those tagged 2 moved as one body. The undoped stacks' and crystalline oxides' values were calculated beforehand in the DFT code, with the same PAW files. A threshold shift is the vacuum step of a blank, which is the same stack with a layer of HfO₂, less this stack's.", "check_against_measurements": "This method missed its check: for six elements, differences between mean shifts were 0.32 V off, where 0.25 was allowed and predicting no change gives 0.44. That supports a large change's direction, and not its size. The other quantities are unchecked. Measured with Al alone, in other stacks: +40 mV for each 10¹⁴/cm² (Suarez-Segovia et al., IEEE Electron Device Letters), and +0.12 V for 0.56 nm of its oxide (Zheng et al., IEEE Transactions on Electron Devices, 2022). No measured shift was compared for Ga.", "limits": "There is no silicon channel, gate metal or fixed charge, and the layer was put at the interface by hand. The potentials have no explicit long-range electrostatics. PET-MAD's energies favour large dipoles more than r²SCAN's do, so it probably exaggerates differences between layers. The slab's free faces can set its gap. The melt's height is fixed by an assumed volume for each oxide, which the added thickness mostly repeats.", "note": "This is one small glass. Its step scatters from glass to glass by 0.6 to 1.2 V, depending on the layer, so only the mean of many is a prediction. A state's shares are as the DFT code divides it among the atoms, and another division would give other shares.", "zero_of_the_shifts": "The blank only adds HfO₂ to HfO₂, which should shift nothing, yet its vacuum step lies 0.26 ± 0.05 V from that of the stack with no layer, for an unknown cause. So the zero of these shifts is unsure by about that much, and those from the blank were mostly more negative than the measured ones.", "threshold_shift_of_all_cells_V": {"mean": 0.173, "standard_error": 0.076, "cells": 128, "mean_from_the_stack_with_no_layer": 0.437}, "r2SCAN": {"vacuum_step_hafnia_less_silica_eV": -0.07, "slab_gap_eV": 3.738, "highest_filled_state_shares": {"Si": 0.0, "O": 0.94, "Hf": 0.04, "Al": 0.0, "Ga": 0.02}, "lowest_empty_state_shares": {"Si": 0.2, "O": 0.64, "Hf": 0.01, "Al": 0.02, "Ga": 0.13}, "threshold_shift_V": -2.072, "largest_force_left_eV_per_angstrom": 0.112, "dopants": {"Al": {"effective_coordination_number": 3.71, "oxygen_bond_angstrom": 1.758, "share_of_its_oxygens_on_Si": 0.54, "share_of_its_oxygens_on_Hf": 0.38}, "Ga": {"effective_coordination_number": 3.98, "oxygen_bond_angstrom": 1.862, "share_of_its_oxygens_on_Si": 0.31, "share_of_its_oxygens_on_Hf": 0.62}}, "Si_O_Si_bridges": 40, "oxygens_on_one_Si": 16, "O_O_bonds": 0}, "structure_from_the_learned_potentials": {"cell_angstrom": [10.5, 10.5, 29.0], "elements": "Si Si O O O Si O Si Si O O Si O O Si O O O O O O Si O O Si Si Si Si O O O Si O O O O Si O Si O O O O O Si O O O Si O O Si O Si O O Si O O O Si O Si O O O O O Si O Si O Hf O Hf O O O O O O O O O Hf Hf Hf Hf O O O O O O O Hf Hf Hf O O O O O Hf Hf O O O O Hf O Hf O O O Hf O Hf Hf O Hf O O Hf O O O O Hf Hf Hf O Hf O O O O O Hf O Hf O O O O Al Ga Ga O O O O Al O O O O Ga Al O O Ga O Al", "tags": "11010011101110000100101101000010011000100000001101111100010111110011101111111111112121212122211211222122222122221212212212121221212111212111122211111111111111111111", "positions_angstrom": [[9.197, 6.886, 12.231], [5.653, 7.595, 9.834], [6.332, 1.3, 5.477], [2.206, 4.707, 13.118], [5.314, 8.679, 8.684], [4.929, 1.329, 6.33], [2.454, 0.14, 12.395], [7.538, 5.139, 10.215], [1.777, 1.426, 13.134], [9.841, 3.925, 7.204], [8.682, 5.964, 10.946], [8.363, 1.172, 12.085], [1.253, 2.388, 11.898], [1.359, 10.039, 5.723], [8.41, 9.022, 7.671], [3.289, 8.158, 5.904], [5.456, 6.79, 6.7], [0.307, 6.426, 12.366], [3.045, 9.826, 7.916], [9.927, 9.384, 7.242], [4.522, 6.587, 10.276], [8.284, 3.799, 7.665], [1.314, 0.561, 10.067], [9.488, 1.631, 10.995], [10.483, 0.13, 6.368], [10.014, 10.343, 14.448], [7.74, 1.018, 6.251], [6.879, 6.454, 7.394], [4.402, 2.863, 6.41], [0.426, 1.409, 7.239], [6.37, 4.72, 11.188], [3.821, 6.833, 6.683], [3.861, 0.31, 5.64], [4.845, 4.022, 13.734], [7.844, 4.568, 18.388], [8.003, 7.577, 7.066], [0.567, 2.962, 7.63], [3.082, 6.84, 8.161], [0.528, 1.909, 10.524], [7.867, 2.301, 7.238], [8.279, 9.181, 9.263], [9.19, 0.723, 5.497], [6.716, 6.516, 9.014], [3.444, 5.372, 6.056], [4.472, 10.071, 8.69], [1.948, 3.514, 7.056], [3.982, 1.945, 17.773], [3.954, 10.369, 10.202], [2.856, 9.693, 6.286], [0.89, 5.658, 17.72], [7.464, 2.402, 12.578], [3.365, 5.808, 9.374], [6.549, 8.171, 11.012], [6.402, 3.781, 18.509], [8.104, 3.951, 9.257], [0.556, 2.949, 9.248], [3.469, 4.04, 7.006], [8.874, 0.288, 13.342], [7.447, 10.14, 7.033], [0.288, 8.957, 14.228], [3.224, 3.874, 14.047], [1.988, 8.596, 10.662], [0.785, 5.331, 13.613], [8.481, 6.65, 13.617], [3.98, 4.497, 8.511], [5.157, 0.792, 7.864], [2.186, 5.752, 10.429], [7.45, 0.085, 11.273], [2.42, 10.12, 10.837], [7.414, 4.981, 6.97], [7.882, 9.119, 10.822], [9.069, 8.399, 11.661], [7.701, 6.43, 19.412], [5.913, 5.204, 19.468], [7.465, 1.086, 19.468], [0.599, 8.249, 17.85], [9.444, 8.041, 19.86], [3.208, 5.016, 18.428], [2.725, 0.218, 15.893], [7.489, 10.188, 17.854], [0.44, 0.228, 17.639], [7.922, 7.663, 17.852], [2.452, 9.596, 23.515], [5.962, 7.744, 19.679], [2.45, 2.912, 21.989], [2.593, 6.069, 16.658], [5.949, 8.161, 21.995], [9.39, 9.353, 18.065], [4.2, 6.758, 21.509], [6.041, 2.768, 19.814], [9.451, 9.592, 23.52], [7.699, 9.28, 21.702], [2.449, 1.536, 23.462], [5.538, 4.232, 17.19], [2.242, 10.465, 19.402], [4.202, 0.247, 23.087], [2.202, 9.607, 17.42], [9.844, 4.257, 18.056], [2.45, 6.786, 23.464], [0.7, 9.279, 21.699], [0.703, 6.759, 21.508], [7.202, 4.466, 14.469], [0.7, 4.029, 21.696], [5.95, 2.913, 21.989], [7.701, 0.245, 23.088], [2.448, 4.344, 23.516], [7.698, 6.76, 21.509], [4.34, 7.099, 17.488], [4.199, 1.508, 21.505], [7.7, 5.496, 23.088], [0.702, 1.508, 21.504], [9.45, 2.912, 21.989], [9.666, 5.537, 19.576], [5.951, 4.341, 23.518], [5.878, 0.104, 19.946], [4.2, 5.496, 23.09], [7.701, 1.508, 21.505], [7.433, 0.928, 16.172], [0.701, 5.495, 23.087], [9.451, 6.783, 23.462], [0.601, 1.392, 19.308], [4.2, 4.03, 21.701], [8.7, 2.309, 15.555], [9.45, 8.162, 21.993], [2.524, 7.538, 19.811], [4.203, 9.282, 21.698], [9.45, 1.532, 23.458], [3.195, 4.445, 15.578], [2.451, 8.162, 21.992], [6.007, 8.41, 17.211], [0.701, 0.247, 23.085], [2.634, 7.518, 13.1], [4.33, 6.476, 19.403], [2.471, 8.007, 16.034], [5.95, 9.59, 23.523], [9.354, 0.184, 19.59], [9.451, 4.342, 23.516], [2.489, 2.503, 19.903], [4.079, 0.795, 19.471], [9.541, 2.779, 19.667], [0.633, 6.939, 19.36], [5.951, 1.53, 23.456], [7.701, 4.03, 21.699], [5.947, 6.781, 23.464], [5.688, 1.878, 15.402], [8.932, 3.84, 14.904], [2.758, 3.27, 18.221], [4.423, 0.667, 16.253], [9.008, 5.13, 16.127], [7.135, 2.225, 17.783], [1.099, 6.228, 14.926], [2.888, 2.31, 13.926], [7.818, 6.189, 15.195], [0.943, 2.938, 17.857], [10.15, 4.224, 13.735], [4.271, 9.817, 17.916], [0.616, 1.038, 14.185], [5.678, 3.69, 15.519], [2.003, 7.122, 11.564], [9.108, 10.15, 15.823], [5.886, 9.966, 15.884], [6.462, 3.868, 12.788], [6.529, 7.151, 15.763], [1.676, 7.947, 14.453]]}, "structure_after_r2SCAN": {"cell_angstrom": [10.5, 10.5, 29.0], "elements": "Si Si O O O Si O Si Si O O Si O O Si O O O O O O Si O O Si Si Si Si O O O Si O O O O Si O Si O O O O O Si O O O Si O O Si O Si O O Si O O O Si O Si O O O O O Si O Si O Hf O Hf O O O O O O O O O Hf Hf Hf Hf O O O O O O O Hf Hf Hf O O O O O Hf Hf O O O O Hf O Hf O O O Hf O Hf Hf O Hf O O Hf O O O O Hf Hf Hf O Hf O O O O O Hf O Hf O O O O Al Ga Ga O O O O Al O O O O Ga Al O O Ga O Al", "tags": "11010011101110000100101101000010011000100000001101111100010111110011101111111111112121212122211211222122222122221212212212121221212111212111122211111111111111111111", "positions_angstrom": [[9.324, 6.918, 12.146], [5.663, 7.601, 9.842], [6.332, 1.3, 5.477], [2.373, 4.753, 12.988], [5.314, 8.679, 8.684], [4.929, 1.329, 6.33], [2.524, 0.15, 12.339], [7.606, 5.176, 10.201], [1.896, 1.461, 13.073], [9.841, 3.925, 7.204], [8.79, 5.992, 10.866], [8.44, 1.168, 12.01], [1.313, 2.393, 11.842], [1.359, 10.039, 5.723], [8.41, 9.022, 7.671], [3.289, 8.158, 5.904], [5.456, 6.79, 6.7], [0.438, 6.491, 12.25], [3.045, 9.826, 7.916], [9.927, 9.384, 7.242], [4.522, 6.596, 10.266], [8.284, 3.799, 7.665], [1.41, 0.59, 9.996], [9.556, 1.534, 10.887], [10.483, 0.13, 6.368], [10.177, 10.369, 14.319], [7.74, 1.018, 6.251], [6.879, 6.454, 7.394], [4.402, 2.863, 6.41], [0.426, 1.409, 7.239], [6.432, 4.815, 11.176], [3.821, 6.833, 6.683], [3.861, 0.31, 5.64], [4.987, 4.072, 13.627], [8.113, 4.693, 18.2], [8.003, 7.577, 7.066], [0.567, 2.962, 7.63], [3.082, 6.84, 8.161], [0.584, 1.893, 10.489], [7.867, 2.301, 7.238], [8.279, 9.181, 9.263], [9.19, 0.723, 5.497], [6.716, 6.516, 9.014], [3.444, 5.372, 6.056], [4.472, 10.071, 8.69], [1.948, 3.514, 7.056], [4.223, 2.058, 17.501], [4.005, 10.384, 10.196], [2.856, 9.693, 6.286], [1.153, 5.79, 17.525], [7.615, 2.465, 12.434], [3.379, 5.804, 9.362], [6.572, 8.164, 11.011], [6.666, 3.934, 18.319], [8.104, 3.951, 9.257], [0.556, 2.949, 9.248], [3.469, 4.04, 7.006], [9.002, 0.301, 13.249], [7.447, 10.14, 7.033], [0.453, 8.999, 14.023], [3.375, 3.919, 13.933], [2.012, 8.626, 10.551], [0.95, 5.381, 13.478], [8.64, 6.667, 13.534], [3.98, 4.497, 8.511], [5.157, 0.792, 7.864], [2.18, 5.746, 10.377], [7.459, 0.086, 11.275], [2.467, 10.133, 10.793], [7.414, 4.981, 6.97], [7.897, 9.123, 10.825], [9.132, 8.428, 11.599], [7.99, 6.57, 19.182], [6.19, 5.347, 19.278], [7.726, 1.213, 19.248], [0.858, 8.382, 17.632], [9.706, 8.19, 19.627], [3.465, 5.144, 18.245], [2.986, 0.255, 15.634], [7.715, 10.283, 17.681], [0.728, 0.354, 17.392], [8.249, 7.754, 17.586], [2.739, 9.767, 23.269], [6.243, 7.891, 19.359], [2.737, 3.082, 21.744], [2.844, 6.185, 16.476], [6.236, 8.331, 21.749], [9.653, 9.483, 17.838], [4.487, 6.928, 21.263], [6.295, 2.897, 19.581], [9.739, 9.763, 23.274], [7.987, 9.45, 21.457], [2.736, 1.706, 23.216], [5.776, 4.371, 17.018], [2.514, 10.611, 19.18], [4.489, 0.417, 22.841], [2.462, 9.714, 17.214], [10.119, 4.381, 17.878], [2.738, 6.957, 23.219], [0.988, 9.45, 21.454], [0.99, 6.929, 21.262], [7.377, 4.5, 14.362], [0.987, 4.2, 21.451], [6.237, 3.083, 21.744], [7.988, 0.416, 22.842], [2.735, 4.515, 23.27], [7.986, 6.93, 21.263], [4.566, 7.234, 17.274], [4.486, 1.679, 21.26], [7.988, 5.666, 22.842], [0.99, 1.678, 21.258], [9.738, 3.082, 21.743], [9.935, 5.687, 19.372], [6.239, 4.511, 23.273], [6.14, 0.253, 19.742], [4.487, 5.666, 22.845], [7.989, 1.678, 21.259], [7.645, 0.999, 15.988], [0.988, 5.666, 22.842], [9.738, 6.953, 23.217], [0.887, 1.52, 19.062], [4.488, 4.201, 21.456], [8.922, 2.305, 15.283], [9.738, 8.332, 21.748], [2.801, 7.697, 19.553], [4.491, 9.453, 21.452], [9.738, 1.702, 23.212], [3.351, 4.476, 15.466], [2.739, 8.333, 21.747], [6.274, 8.501, 17.034], [0.988, 0.417, 22.84], [2.803, 7.572, 12.928], [4.595, 6.608, 19.177], [2.679, 8.096, 15.827], [6.237, 9.76, 23.278], [9.634, 0.35, 19.338], [9.738, 4.513, 23.271], [2.782, 2.654, 19.65], [4.349, 0.954, 19.246], [9.838, 2.935, 19.444], [0.901, 7.086, 19.14], [6.239, 1.701, 23.211], [7.988, 4.201, 21.454], [6.235, 6.952, 23.219], [5.908, 1.944, 15.199], [9.122, 3.868, 14.729], [3.024, 3.401, 17.952], [4.671, 0.712, 16.032], [9.247, 5.148, 15.948], [7.402, 2.354, 17.553], [1.286, 6.295, 14.766], [3.04, 2.36, 13.787], [8.009, 6.216, 15.117], [1.21, 3.069, 17.608], [10.322, 4.269, 13.555], [4.543, 9.955, 17.696], [0.752, 1.086, 14.131], [5.858, 3.735, 15.392], [2.062, 7.16, 11.457], [9.315, 10.154, 15.699], [6.152, 10.023, 15.66], [6.598, 3.897, 12.725], [6.698, 7.171, 15.62], [1.854, 8.012, 14.282]]}, "run_times": ["melt and quench of 2 cells with the learned potential PET-MAD, 64 runs (164 atoms): 2,013 to 5,082 s each on 4 vCPUs (AMD EPYC, Intel Xeon).", "r²SCAN relaxation, 128 runs (164 atoms): 107 to 628 s each on 16 vCPUs (AMD EPYC, Intel Xeon).", "HSE06 single point, 4 runs (164 atoms): 346 to 918 s each on 16 vCPUs (AMD EPYC, Intel Xeon)."]}